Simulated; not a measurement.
{"formula": "Ca2Pd4Si3", "space_group": "Cmce", "property": "band gap", "method": {"name": "HSE06, without phonons or spin–orbit coupling", "program": "dft", "known_error": "In our tests HSE06 closed several narrow gaps, of up to 0.3 eV, and an optical one of 0.75 eV. A zero can also be false where the real crystal has a lower symmetry."}, "values": {"band_gap_eV": 0.0}, "structure": {"cell": {"a": 5.499, "b": 15, "c": 7.407}, "sites": [["Ca", "8f", 0, 0.1031, 0.4046], ["Pd", "8e", 0.25, 0.4299, 0.25], ["Pd", "8f", 0, 0.1871, 0.0151], ["Si", "4a", 0, 0, 0], ["Si", "8e", 0.25, 0.2657, 0.25]], "relaxed_in": "r²SCAN", "starting_structure": "a calculated one from the Alexandria database"}, "ground_state": {"method": "r²SCAN", "program": "dft", "energy_above_hull_meV_per_atom": 74, "band_gap_eV": 0.0, "magnetic_order": "none"}, "run_times": {"this_property": ["HSE06 single point with band energies (18 atoms, 48 k-points, bands at 9 k-points): 37 s on 16 vCPUs (AMD EPYC)."]}}